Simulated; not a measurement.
{"series": "Ions by the loss of OAc from GaMeₙ(OAc), in the gas", "what_changes": "the number of Me ligands, n", "about": "These values are gathered from the members' own records, and the series may have further members that aren't given here. A pair of members is compared in the methods that have both. The methods disagree on it if two put it in opposite orders, each by more than any stated margin, and it's otherwise too close to tell if one is within that margin. Signs are counted likewise. A percentage is null where the mean size is within the margin. Agreement between methods doesn't show that they're right.", "quantities": [{"quantity": "the threshold at 0 K of dissociative attachment, with the electron on what is lost, in eV", "methods_and_checks": ["A threshold is the least energy that an electron has to bring for the parts at rest, with no barrier or resonance calculated, and a negative one means that the step gives out energy. Single points in PySCF, in a triple-zeta basis with diffuse functions (quadruple zeta for CCSD(T)), on ωB97X-D3(BJ) structures, with a shared spin–orbit shift and, unless the value is vertical, zero-point energy. A member may never have been made. Each ion has the lowest form that any start reached. Other isomers weren't searched for, and may lie lower. Thresholds of attachment aren't checked against measurements."], "members": [{"member": "e⁻ + Ga(OAc) → Ga + OAc⁻", "ωB97M-V": 1.52, "PBE0-D3(BJ)": 1.5, "r²SCAN-D4": 1.55, "B2GP-PLYP-D3(BJ)": 1.56, "CCSD(T)": 1.52}, {"member": "e⁻ + GaMe(OAc) → GaMe + OAc⁻", "ωB97M-V": -0.13, "PBE0-D3(BJ)": -0.01, "r²SCAN-D4": 0.16, "B2GP-PLYP-D3(BJ)": -0.04, "CCSD(T)": -0.1}, {"member": "e⁻ + GaMe2(OAc) → GaMe2 + OAc⁻", "ωB97M-V": 1.84, "PBE0-D3(BJ)": 1.77, "r²SCAN-D4": 1.81, "B2GP-PLYP-D3(BJ)": 1.87, "CCSD(T)": 1.93}], "agreement": {"margin": 0.05, "all methods": {"on_each_member's_sign": {"agree": 2, "disagree": 1}, "on_each_pair's_order": {"agree": 3, "disagree": 0}}, "PBE0-D3(BJ) against ωB97M-V": {"on_each_member's_sign": {"agree": 2, "disagree": 0, "too_close_to_tell": 1}, "on_each_pair's_order": {"agree": 3, "disagree": 0}, "mean_difference": 0.01, "mean_absolute_difference_as_percent_of_the_mean_size": 6.0, "mean_absolute_difference_in_changes_between_members_as_percent_of_their_mean_size": 9.6}, "r²SCAN-D4 against ωB97M-V": {"on_each_member's_sign": {"agree": 2, "disagree": 1}, "on_each_pair's_order": {"agree": 3, "disagree": 0}, "mean_difference": 0.0967, "mean_absolute_difference_as_percent_of_the_mean_size": 10.0, "mean_absolute_difference_in_changes_between_members_as_percent_of_their_mean_size": 16.2}, "B2GP-PLYP-D3(BJ) against ωB97M-V": {"on_each_member's_sign": {"agree": 2, "disagree": 0, "too_close_to_tell": 1}, "on_each_pair's_order": {"agree": 3, "disagree": 0}, "mean_difference": 0.0533, "mean_absolute_difference_as_percent_of_the_mean_size": 4.6, "mean_absolute_difference_in_changes_between_members_as_percent_of_their_mean_size": 3.0}, "CCSD(T) against ωB97M-V": {"on_each_member's_sign": {"agree": 3, "disagree": 0}, "on_each_pair's_order": {"agree": 3, "disagree": 0}, "mean_difference": 0.04, "mean_absolute_difference_as_percent_of_the_mean_size": 3.4, "mean_absolute_difference_in_changes_between_members_as_percent_of_their_mean_size": 4.6}}}, {"quantity": "the threshold at 0 K of dissociative ionisation, in eV", "methods_and_checks": ["A threshold is the least energy that an electron has to bring for the parts at rest, with no barrier or resonance calculated, and a negative one means that the step gives out energy. Single points in PySCF, in a triple-zeta basis with diffuse functions (quadruple zeta for CCSD(T)), on ωB97X-D3(BJ) structures, with a shared spin–orbit shift and, unless the value is vertical, zero-point energy. A member may never have been made. Each ion has the lowest form that any start reached. Other isomers weren't searched for, and may lie lower. The check that follows covers only the members that are marked as within it. On 16 measured thresholds of dissociative ionisation (of halomethanes, three hydrides and three carbonyls), ωB97M-V is off by a mean of 0.25 eV (2.1%), which passes the limit of 3% that was set beforehand, as do its trends."], "members": [{"member": "e⁻ + Ga(OAc) → Ga⁺ + OAc + 2 e⁻", "ωB97M-V": 10.67, "PBE0-D3(BJ)": 10.55, "r²SCAN-D4": 10.58, "B2GP-PLYP-D3(BJ)": 10.66, "CCSD(T)": 10.74}, {"member": "e⁻ + GaMe(OAc) → GaMe⁺ + OAc + 2 e⁻", "ωB97M-V": 10.91, "PBE0-D3(BJ)": 10.72, "r²SCAN-D4": 10.74, "B2GP-PLYP-D3(BJ)": 10.88, "CCSD(T)": 11.03}, {"member": "e⁻ + GaMe2(OAc) → GaMe2⁺ + OAc + 2 e⁻", "ωB97M-V": 10.96, "PBE0-D3(BJ)": 10.7, "r²SCAN-D4": 10.68, "B2GP-PLYP-D3(BJ)": 10.91, "CCSD(T)": 11.13}], "agreement": {"margin": 0.05, "all methods": {"on_each_member's_sign": {"agree": 3, "disagree": 0}, "on_each_pair's_order": {"agree": 2, "disagree": 1}}, "PBE0-D3(BJ) against ωB97M-V": {"on_each_member's_sign": {"agree": 3, "disagree": 0}, "on_each_pair's_order": {"agree": 2, "disagree": 0, "too_close_to_tell": 1}, "mean_difference": -0.19, "mean_absolute_difference_as_percent_of_the_mean_size": 1.8, "mean_absolute_difference_in_changes_between_members_as_percent_of_their_mean_size": 48.3}, "r²SCAN-D4 against ωB97M-V": {"on_each_member's_sign": {"agree": 3, "disagree": 0}, "on_each_pair's_order": {"agree": 2, "disagree": 0, "too_close_to_tell": 1}, "mean_difference": -0.18, "mean_absolute_difference_as_percent_of_the_mean_size": 1.7, "mean_absolute_difference_in_changes_between_members_as_percent_of_their_mean_size": 65.5}, "B2GP-PLYP-D3(BJ) against ωB97M-V": {"on_each_member's_sign": {"agree": 3, "disagree": 0}, "on_each_pair's_order": {"agree": 2, "disagree": 0, "too_close_to_tell": 1}, "mean_difference": -0.03, "mean_absolute_difference_as_percent_of_the_mean_size": 0.3, "mean_absolute_difference_in_changes_between_members_as_percent_of_their_mean_size": 13.8}, "CCSD(T) against ωB97M-V": {"on_each_member's_sign": {"agree": 3, "disagree": 0}, "on_each_pair's_order": {"agree": 2, "disagree": 0, "too_close_to_tell": 1}, "mean_difference": 0.12, "mean_absolute_difference_as_percent_of_the_mean_size": 1.1, "mean_absolute_difference_in_changes_between_members_as_percent_of_their_mean_size": 34.5}}}, {"quantity": "the threshold at 0 K of dissociative attachment, with the electron on what remains, in eV", "methods_and_checks": ["A threshold is the least energy that an electron has to bring for the parts at rest, with no barrier or resonance calculated, and a negative one means that the step gives out energy. Single points in PySCF, in a triple-zeta basis with diffuse functions (quadruple zeta for CCSD(T)), on ωB97X-D3(BJ) structures, with a shared spin–orbit shift and, unless the value is vertical, zero-point energy. A member may never have been made. Each ion has the lowest form that any start reached. Other isomers weren't searched for, and may lie lower. Thresholds of attachment aren't checked against measurements."], "members": [{"member": "e⁻ + Ga(OAc) → Ga⁻ + OAc", "note": "One determinant may give only part of the spin–orbit lowering of the free Ga⁻, so thresholds that produce it may be too high.", "ωB97M-V": 4.58, "PBE0-D3(BJ)": 4.18, "r²SCAN-D4": 4.0, "B2GP-PLYP-D3(BJ)": 4.54, "CCSD(T)": 4.51}, {"member": "e⁻ + GaMe2(OAc) → GaMe2⁻ + OAc", "ωB97M-V": 4.09, "PBE0-D3(BJ)": 3.9, "r²SCAN-D4": 3.79, "B2GP-PLYP-D3(BJ)": 4.1, "CCSD(T)": 4.12}], "agreement": {"margin": 0.05, "all methods": {"on_each_member's_sign": {"agree": 2, "disagree": 0}, "on_each_pair's_order": {"agree": 1, "disagree": 0}}, "PBE0-D3(BJ) against ωB97M-V": {"on_each_member's_sign": {"agree": 2, "disagree": 0}, "on_each_pair's_order": {"agree": 1, "disagree": 0}, "mean_difference": -0.295, "mean_absolute_difference_as_percent_of_the_mean_size": 6.8, "mean_absolute_difference_in_changes_between_members_as_percent_of_their_mean_size": 42.9}, "r²SCAN-D4 against ωB97M-V": {"on_each_member's_sign": {"agree": 2, "disagree": 0}, "on_each_pair's_order": {"agree": 1, "disagree": 0}, "mean_difference": -0.44, "mean_absolute_difference_as_percent_of_the_mean_size": 10.1, "mean_absolute_difference_in_changes_between_members_as_percent_of_their_mean_size": 57.1}, "B2GP-PLYP-D3(BJ) against ωB97M-V": {"on_each_member's_sign": {"agree": 2, "disagree": 0}, "on_each_pair's_order": {"agree": 1, "disagree": 0}, "mean_difference": -0.015, "mean_absolute_difference_as_percent_of_the_mean_size": 0.6, "mean_absolute_difference_in_changes_between_members_as_percent_of_their_mean_size": 10.2}, "CCSD(T) against ωB97M-V": {"on_each_member's_sign": {"agree": 2, "disagree": 0}, "on_each_pair's_order": {"agree": 1, "disagree": 0}, "mean_difference": -0.02, "mean_absolute_difference_as_percent_of_the_mean_size": 1.2, "mean_absolute_difference_in_changes_between_members_as_percent_of_their_mean_size": 20.4}}}]}